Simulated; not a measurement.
{"formula": "MgTi4(PO4)6", "space_group": "R-3", "property": "large polarons", "method": {"name": "r²SCAN, by Fröhlich's model and Feynman's solution of it, from the band masses, the Born charges and the vibrations at Γ", "program": "dft", "known_error": "In our tests on six simple semiconductors and halides, the electrons' coupling lay within 20% of the value that follows from measurements in five (listed by Devreese, arXiv:cond-mat/0004497) and was half of it in CuCl (whose measured phonon we took from memory), and holes, edges of d or f bands and compounds of Pb, Bi or Po weren't tested."}, "notes": ["Masses are in electron masses, at the polar phonons' energy from each band edge, and α is the Fröhlich coupling. The model leaves out short-range forces, which can trap a carrier whatever its α.", "Here k is in the reciprocal vectors of the cell that is given.", "The remaining notes are on the crystal's structure and ground state.", "In a wide-gap oxide of Ti, V, Nb, Ta, Mo or W, the gap in r²SCAN is typically 0 to 15% below the measured edge of absorption, by our tests."], "caution": "Some of these results are doubtful; see the notes after them.", "values": {"electron_frohlich_coupling": 10.0, "electron_polaron_binding_meV": null, "electron_polaron_mass_m_e": null, "hole_frohlich_coupling": 3.93, "hole_polaron_binding_meV": 384, "hole_polaron_mass_m_e": 6.9, "mean_longitudinal_polar_phonon_meV": 93}, "structure": {"cell": {"a": 8.577, "c": 20.561}, "sites": [["Mg", "3a", 0, 0, 0], ["Ti", "6c", 0, 0, 0.146], ["Ti", "6c", 0, 0, 0.3687], ["P", "18f", 0.008, 0.2925, 0.7461], ["O", "18f", 0.0124, 0.1922, 0.8081], ["O", "18f", 0.0091, 0.1904, 0.6865], ["O", "18f", 0.0218, 0.1964, 0.4191], ["O", "18f", 0.0276, 0.8433, 0.9241]], "relaxed_in": "r²SCAN", "starting_structure": "a calculated one from the Materials Project"}, "ground_state": {"method": "r²SCAN", "program": "dft", "energy_above_hull_meV_per_atom": 0, "magnetic_order": "none"}, "notes_on_the_results": {"notes": ["ε∞ is 3.56 and ε₀ is 12.3, and 1/ε∞ − 1/ε₀, as a mean over directions, is 0.199. The longitudinal polar modes that screen most lie between 61 and 151 meV.", "Electrons, at a point near k = (0, 0, 0.6): the conductivity mass is 15, and α uses ⟨√m⟩² = 16. Summed over the polar modes, α is 10.03, and with a mean phonon of 92 meV the length √(ħ/2mω) is 1.6 Å. The polaron is bound by 1250 meV, and its mass is 1800. The polaron's binding and mass count as no value, since so strongly coupled a carrier may well trap itself and hop, which a large polaron's model doesn't describe.", "Holes, at Γ: the conductivity mass is 2.1, and α uses ⟨√m⟩² = 2.5. Summed over the polar modes, α is 3.93, and with a mean phonon of 92 meV the length √(ħ/2mω) is 4.1 Å. The polaron is bound by 384 meV, and its mass is 6.9. With the band's anisotropy, the coupling is taken to add to the polaron's mass as α = 4.68 would in a round band. By direction and band, the masses run from about 1.5 to 12 or more, so one mass stands for them only roughly. So heavy a carrier, with so short a length, may really be a small polaron, which this model doesn't describe."]}, "run_times": {"this_property": ["r²SCAN DFPT Γ-point phonons, permittivity and Born charges with their ground state (35 atoms, 3×3×3 k-mesh, further k-points of its own for the field's response): 67 s on 16 vCPUs (AMD EPYC).", "r²SCAN single point with band energies, 2 runs (35 atoms, 3×3×3 k-mesh): 21 s (bands at 77 k-points) and 41 s (bands at 133 k-points) on 16 vCPUs.", "Together these used 34 vCPU-minutes."]}}